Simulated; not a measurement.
{"property": "core-level binding energies and their shifts (XPS)", "surface": "bare CoSi₂(111), ending in a Si–Co–Si trilayer", "species": "SiHMe3 (trimethylsilane), after a reaction on the surface. It is split into C3H9Si (bonded to the surface's Co) and H (bonded to the surface's Co and Si). Within the adsorbate 1 Si–H bond opened.", "structure_from": "r²SCAN+rVV10 in our DFT code relaxed it, after a search with a learned potential. That search was for the whole adsorbate and met this product on the way, so other products may lie lower, and the barrier to it wasn't calculated. In that functional it lies at -1.61 eV from the clean slab and the free adsorbate.", "series": ["Core levels of the products of the adsorption of trimethylsilyl compounds, Me3SiX, on bare CoSi₂(111), ending in a Si–Co–Si trilayer, changing the group X", "Core levels of the products of the adsorption of the methylsilanes on bare CoSi₂(111), ending in a Si–Co–Si trilayer, changing the number of methyl groups", "Core levels of the products of the adsorption of SiHMe3 on bare silicides and aluminides, changing the compound"], "slab": "The slab was cut from the bulk crystal, with 3 Si–Co–Si trilayers. The lowest is held at the bulk's places. Here its cell has 55 Si, 27 Co, 10 H and 3 C in all, on 1.10 nm², which makes 0.91 of the added species per nm².", "definition": "A binding energy is the energy that takes one electron out of that atom's core shell, with the other electrons relaxed and the nuclei held, as in the main line of an X-ray photoelectron spectrum (XPS). It counts from the Fermi level. For a shift from a gas, the clean face's work function is added. A shift is this line less the other, so that a positive one is a higher binding energy. Its initial-state part is the change in the depth of the shell's Kohn–Sham level without a hole, and its final-state part is the rest, which is negative where the hole is better screened. Satellites, multiplets and vibrations are left out.", "method": "Plane-wave PAW DFT in VASP 6.6.1, in r²SCAN, RPBE and PBEsol, all on that one structure, with a cutoff of 450 eV, real-space projectors, Gaussian smearing of 0.15 eV, a shifted 3×3 mesh, and the Coulomb kernel cut off across the vacuum. The PAW files are Si_GW, Co, H and C. Each energy is the difference of two self-consistent total energies, with and without the hole (ΔSCF). The hole is spherical and has no spin, and the rest of the core is frozen. The runs have no spin. The electron goes to the Fermi level. Our own classical correction, for a charge and its mirror image with the calculated dipole, takes out the repulsion of the hole's periodic images. Charges are Bader's, from critic2, and count the hole's own. They're only a rough guide to a shift, since a hole makes its atom's basin swell, and the border between two atoms of one element moves easily. So a species' gain of Bader electrons overstates what the hole draws from the slab, most of all where its atom is bonded to the surface. A bond here is a distance within about 0.4 Å of the sum of two covalent radii. For H that is 0.3 Å, so a line's fragment may be named without an H that bridges to the surface.", "scale": "The calculation gives only differences, so each functional is made to match one measured line of each element, which no shift depends on: Si 2p3/2 at 107.1 eV in SiH4 gas (our estimate from the 107.3 eV that Ozaki et al., 2016 give for Si 2p, which we take for the doublet's centre); C 1s at 290.84 eV in CH4 gas (as given by Wang and Chong, 2025); Co 2p3/2 at 778.06 eV from the Fermi level in CoTe₂ (as given by Shelke et al., 2025).", "known_errors": "Our lab check was on faces of metals, clean and with atoms or small molecules. r²SCAN missed 19 measured shifts of the substrate's own top atoms by 0.07 eV on average, or 20% of their mean size (RPBE by 0.06 eV and PBEsol by 0.06 eV), and by 0.1 at most, and had the right sign in 15 of the 15 of 0.2 eV or more. It missed 34 binding energies by 0.20 eV on average, or 0.05% (RPBE by 0.26 eV and PBEsol by 0.27 eV), and by 0.7 at most. In a change of those from one species or surface to another it missed by 0.29 eV, or 23% of the changes' mean size. That met our own marks. It had no case like this one, with such a species on this sort of substrate, so these values' errors may be larger. The scale of Co is set in a metallic crystal, and carries over to other materials less well. On such scales r²SCAN's binding energies of gases were off from measurements by -0.1 to +0.1 eV for Sn, -1.2 to -0.3 eV for Ti, -1.1 to -0.3 eV for Cr, +0.3 to +0.4 eV for Fe and +0.2 to +0.9 eV for Co (at most 0.3%), and no other element was tested. A distance between such a line and another element's has that error too, and shifts between like compounds should be surer. On the molecules by which we chose the PAW files, r²SCAN's shifts differed on average from those of all-electron PySCF, whose whole core relaxes, by 0.18 eV for Si (7%; 6 molecules; 0.11 eV in the final-state part alone), 0.05 eV for C (1%; 10 molecules; 0.03 eV in the final-state part alone) and 0.04 eV for Co (5%; 2 molecules; 0.17 eV in the final-state part alone). In tests on Al, Cu or Ru, a line moved by 0.02 eV on average and 0.07 at most with the holes twice as far apart, at the same coverage (6 holes, in PBEsol); by 0.01 eV on average and 0.02 at most with a finer k-mesh (6 holes, in PBEsol); by 0.04 eV on average and 0.14 at most with a cutoff of 600 eV and exact projectors (6 holes, in r²SCAN). At the top of a tall species the holes' distance moved one by 0.11 eV. No thicker slab of a metal was tested. No shift of a surface species from a free molecule was checked against measurements, and such a one also has the error of the face's vacuum level. The lines are for this coverage, and include the field of the species in the other cells. In three PBEsol tests outside metals, a quarter of the coverage moved a line by 0.14 to 0.37 eV, or 14 to 27% of the species' change to the vacuum level. A line also depends on its structure: bonds 0.02 Å shorter moved one molecule's Hf 4f by 0.22 eV.", "substrate": {"about": "Its own lines are of a hole in a supercell of 81 atoms of the bulk crystal, at the slab's calculated lattice. The scales' crystals have lattices of their own, so even a pure metal's line can differ a little from the one that sets its scale.", "binding_energy_eV": {"Co 2p3/2": {"r²SCAN": 778.54, "RPBE": 778.61, "PBEsol": 778.59}, "Si 2p3/2": {"r²SCAN": 99.39, "RPBE": 99.5, "PBEsol": 99.58}}, "clean_face's_work_function_eV": {"r²SCAN": 5.29, "RPBE": 5.06, "PBEsol": 5.2}, "work_function_with_the_species_in_r²SCAN_eV": 4.89}, "lines": [{"line": "Si 2p3/2", "atom": "Si1", "which_is": "Si in C3H9Si, bonded to 3 C, and to Co of the surface", "atoms_like_it_with_itself": 1, "bond_lengths_ang": {"C": [1.89, 1.89, 1.89], "surface Co": [2.47]}, "height_over_the_clean_face's_outermost_heavy_atom_ang": 2.1, "binding_energy_eV": {"r²SCAN": 99.18, "RPBE": 99.27, "PBEsol": 99.34}, "shifts": [{"from": "the substrate's own line", "eV": {"r²SCAN": -0.21, "RPBE": -0.22, "PBEsol": -0.24}, "initial-state_part_in_r²SCAN_eV": -0.99, "final-state_part_in_r²SCAN_eV": 0.78}, {"from": "free SiHMe3's Si bonded to H and 3 C", "eV": {"r²SCAN": -1.5, "RPBE": -1.59, "PBEsol": -1.46}, "initial-state_part_in_r²SCAN_eV": 1.2, "final-state_part_in_r²SCAN_eV": -2.7}], "in_r²SCAN": {"bader_charge_without_and_with_the_hole_e": [2.16, 1.2], "species'_gain_of_bader_electrons_with_the_hole": 0.84, "correction_for_the_hole's_images_already_included_eV": -0.04}}, {"line": "C 1s", "atom": "C2", "which_is": "C in C3H9Si, bonded to 3 H and Si", "atoms_like_it_with_itself": 3, "bond_lengths_ang": {"H": [1.09, 1.09, 1.09], "Si": [1.89]}, "height_over_the_clean_face's_outermost_heavy_atom_ang": 2.8, "binding_energy_eV": {"r²SCAN": 283.01, "RPBE": 283.13, "PBEsol": 283.15}, "shifts": [{"from": "free SiHMe3's C bonded to 3 H and Si", "eV": {"r²SCAN": -1.62, "RPBE": -1.72, "PBEsol": -1.63}, "initial-state_part_in_r²SCAN_eV": 0.56, "final-state_part_in_r²SCAN_eV": -2.18}], "in_r²SCAN": {"bader_charge_without_and_with_the_hole_e": [-0.72, -1.4], "species'_gain_of_bader_electrons_with_the_hole": 0.44, "correction_for_the_hole's_images_already_included_eV": -0.11}}, {"line": "Co 2p3/2", "atom": "Co3", "which_is": "surface Co bonded to 7 Si, and to Si of the species", "atoms_like_it_with_itself": 1, "bond_lengths_ang": {"Si": "2.22 to 2.46", "species Si": [2.47]}, "height_over_the_clean_face's_outermost_heavy_atom_ang": -0.4, "binding_energy_eV": {"r²SCAN": 778.51, "RPBE": 778.55, "PBEsol": 778.54}, "shifts": [{"from": "the substrate's own line", "eV": {"r²SCAN": -0.03, "RPBE": -0.05, "PBEsol": -0.05}, "initial-state_part_in_r²SCAN_eV": 0.11, "final-state_part_in_r²SCAN_eV": -0.14}], "in_r²SCAN": {"bader_charge_without_and_with_the_hole_e": [-1.07, -0.79], "correction_for_the_hole's_images_already_included_eV": 0.0}}, {"line": "Si 2p3/2", "atom": "Si4", "which_is": "surface Si bonded to H, 3 Co and 3 Si", "atoms_like_it_with_itself": 1, "bond_lengths_ang": {"H": [1.71], "Co": [2.21, 2.22, 2.24], "Si": [2.6, 2.6, 2.6]}, "height_over_the_clean_face's_outermost_heavy_atom_ang": 0.0, "binding_energy_eV": {"r²SCAN": 99.06, "RPBE": 99.17, "PBEsol": 99.27}, "shifts": [{"from": "the substrate's own line", "eV": {"r²SCAN": -0.32, "RPBE": -0.33, "PBEsol": -0.31}, "initial-state_part_in_r²SCAN_eV": -0.14, "final-state_part_in_r²SCAN_eV": -0.18}], "in_r²SCAN": {"bader_charge_without_and_with_the_hole_e": [0.89, -0.18], "correction_for_the_hole's_images_already_included_eV": 0.0}}, {"line": "Co 2p3/2", "atom": "Co5", "which_is": "surface Co bonded to H and 7 Si", "atoms_like_it_with_itself": 1, "bond_lengths_ang": {"H": [1.6], "Si": "2.24 to 2.37"}, "height_over_the_clean_face's_outermost_heavy_atom_ang": -0.5, "binding_energy_eV": {"r²SCAN": 778.44, "RPBE": 778.5, "PBEsol": 778.49}, "shifts": [{"from": "the substrate's own line", "eV": {"r²SCAN": -0.1, "RPBE": -0.11, "PBEsol": -0.1}, "initial-state_part_in_r²SCAN_eV": 0.05, "final-state_part_in_r²SCAN_eV": -0.15}], "in_r²SCAN": {"bader_charge_without_and_with_the_hole_e": [-0.91, -0.65], "correction_for_the_hole's_images_already_included_eV": 0.0}}], "agreement_of_the_functionals": {"shifts_whose_sign_they_agree_on": 4, "shifts_whose_sign_they_disagree_on": 0, "other_shifts_within_0.1_eV_of_zero_in_one_or_more": 2, "their_mean_span": "0.05 eV, or 8% of the shifts' mean size"}, "clean_face's_top_atoms'_binding_energies_in_r²SCAN_eV": ["Si bonded to 3 Co and 3 Si, 0.0 Å deep: 98.54", "Co bonded to 7 Si, 0.7 Å deep: 778.24", "Si bonded to 4 Co and 3 Si, 1.4 Å deep: 99.23", "Si bonded to 4 Co, 2.9 Å deep: 99.33"], "structure": {"about": "In Å, with z along the outward normal. The atoms with lines are numbered, and the rest of the species and the slab's nearest atoms follow.", "cell_ang": [[11.259, 0.0, 0.0], [-5.629, 9.75, 0.0], [0.0, 0.0, 22.0]], "atoms": ["Si1 0.00 0.00 0.00", "C2 1.29 1.13 0.79", "Co3 0.01 0.02 -2.47", "Si4 0.04 2.19 -2.07", "Co5 -1.86 3.26 -2.60", "C -1.64 0.53 0.78", "H -2.07 1.43 0.34", "H -1.44 0.72 1.84", "H -2.40 -0.26 0.71", "H 1.04 2.19 0.72", "H 2.29 1.00 0.36", "H 1.34 0.87 1.85", "C 0.33 -1.70 0.76", "H 1.38 -2.00 0.69", "H 0.08 -1.62 1.83", "H -0.28 -2.49 0.33", "H -1.19 2.98 -1.17", "Co 1.88 3.24 -2.73", "Si 1.92 -1.10 -2.07", "Si -1.90 -1.11 -2.08", "Si -1.88 5.48 -2.05", "Si -3.79 2.16 -2.08", "Si -3.72 4.33 -3.50", "Si 0.01 4.35 -3.52", "Si -1.85 1.08 -3.48", "Si -1.87 3.26 -4.97", "Si 0.01 -2.14 -3.49", "Si 1.89 1.06 -3.51", "Si 0.01 0.01 -4.93", "Si 0.00 -4.34 -2.09", "Si 3.77 2.18 -2.08", "Co -1.87 -3.24 -2.73", "Co 3.76 0.00 -2.73"]}, "run_times": ["the ground state of a slab in VASP, in PBEsol and then RPBE and then r²SCAN (95 atoms): 1,973 s on 16 vCPUs (AMD EPYC).", "a core hole of a slab in VASP, in PBEsol and then RPBE and then r²SCAN, 5 runs (95 atoms): 1,045 to 1,552 s each on 16 vCPUs (AMD EPYC, Intel Xeon)."]}